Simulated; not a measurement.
{"material": "amorphous B₅₄Si₃₁Ti₁₅ oxide", "nominal_atomic_percent": {"B": 19.78, "O": 63.37, "Si": 11.36, "Ti": 5.49}, "how_its_cells_were_made": "The learned potential PET-MAD-S 1.6 cooled 6 melts of about 101 atoms (starting temperature 4000 to 4400 K) at 110 to 120 K/ps, with its pressure corrected to DFT's, to 45% of their starting temperature, and then to 300 K in a few ps. VASP, in r²SCAN+rVV10 without spin, then relaxed each glass's atoms and volume at 0 K. Springs kept the hot anions from pairing. So fast a quench leaves more disorder than a real glass has, and the composition may really crystallise or unmix.", "cell": "Number 6 of 6. One cell's values scatter about the glass's.", "atoms_in_the_cell": {"B": 20, "O": 64, "Si": 12, "Ti": 5}, "structure": {"method": "A learned potential's quench, last relaxed in r²SCAN+rVV10 by our DFT code.", "cubic_cell_side_angstrom": 10.867, "positions_angstrom": {"B": [[4.79, 8.99, 0.5], [9.15, 7.54, 7.88], [1.21, 7.22, 5.68], [6.6, 9.16, 5.34], [5.02, 7.85, 6.96], [7.11, 2.75, 9.96], [10.78, 9.13, 7.04], [10.34, 5.51, 8.24], [10.16, 6.76, 4.13], [4.92, 1.62, 9.5], [5.08, 7.35, 4.61], [7.98, 4.09, 1.98], [10.0, 5.49, 1.82], [2.8, 3.91, 1.84], [0.63, 3.34, 8.24], [0.4, 5.86, 10.55], [9.89, 0.69, 4.36], [8.46, 7.43, 10.17], [9.11, 9.24, 0.89], [6.02, 10.06, 9.8]], "O": [[4.23, 8.88, 7.11], [1.49, 9.09, 3.51], [3.1, 4.05, 0.5], [5.76, 5.59, 9.89], [5.05, 6.77, 7.7], [9.64, 10.24, 4.22], [3.58, 1.87, 9.43], [0.35, 1.07, 4.17], [8.19, 7.37, 8.83], [3.78, 8.26, 1.02], [5.9, 7.94, 5.74], [6.64, 1.97, 6.67], [5.41, 0.95, 4.47], [10.3, 3.64, 4.29], [6.85, 4.48, 1.31], [3.74, 4.08, 2.85], [0.29, 10.42, 7.32], [5.35, 8.87, 10.12], [0.33, 2.13, 7.66], [9.79, 6.43, 7.4], [2.6, 6.55, 2.96], [5.98, 4.43, 7.41], [9.22, 4.44, 1.45], [5.31, 10.08, 1.22], [9.52, 8.78, 7.46], [9.41, 0.64, 8.96], [1.0, 0.72, 9.73], [4.54, 8.28, 3.83], [2.81, 10.35, 8.57], [10.28, 5.74, 9.6], [3.01, 0.18, 0.42], [9.12, 10.59, 0.66], [0.1, 6.0, 1.0], [7.36, 10.08, 9.68], [9.77, 6.06, 3.04], [1.71, 5.89, 10.15], [2.5, 10.36, 5.8], [4.88, 6.05, 4.7], [9.28, 8.41, 10.68], [6.6, 10.19, 6.19], [3.64, 4.75, 8.76], [1.45, 3.44, 9.32], [2.73, 1.76, 4.06], [5.28, 0.31, 9.55], [9.32, 7.75, 4.56], [7.72, 1.71, 10.58], [3.35, 10.41, 2.87], [4.65, 1.71, 1.96], [1.52, 3.54, 2.25], [2.51, 6.81, 5.71], [7.91, 6.53, 0.15], [0.43, 6.5, 4.8], [7.89, 3.9, 5.59], [5.23, 3.48, 5.05], [8.9, 8.75, 2.14], [7.76, 3.95, 9.83], [2.07, 4.14, 5.0], [8.88, 1.54, 4.68], [4.48, 0.64, 6.93], [0.8, 8.28, 6.45], [5.79, 2.67, 9.56], [7.2, 9.11, 4.15], [7.87, 3.34, 3.1], [0.03, 4.42, 7.66]], "Si": [[3.45, 10.29, 7.11], [4.12, 0.25, 1.62], [2.54, 4.5, 9.92], [8.76, 8.99, 3.72], [0.05, 0.72, 8.41], [8.43, 0.33, 10.18], [5.12, 5.33, 8.44], [8.77, 3.16, 4.44], [6.41, 3.51, 6.16], [2.61, 0.57, 9.77], [7.08, 5.17, 10.7], [5.81, 0.76, 6.01]], "Ti": [[1.97, 10.74, 4.14], [4.45, 2.4, 3.71], [1.15, 3.02, 3.97], [3.03, 8.3, 2.72], [3.08, 5.56, 4.39]]}}, "density": {"method": "The volume that VASP's r²SCAN+rVV10 gave after the learned potential's quench.", "known_error": "It was 4% from the measured density (root mean square) in 45 oxide glasses and dense films.", "g_per_cm3": 2.35}, "thermal_conductivity": {"method": "Calculated by the harmonic theory of Allen and Feldman, in r²SCAN+rVV10 without spin, by our plane-wave PAW DFT code. That relaxed the cell's atoms again at its volume, to 0.003 eV/Å, and found its force constants by perturbation theory, at 500 eV and Γ. They were interpolated to 4×4×4 wavevectors, with the long-ranged forces of the Born charges. A mode's diffusivity sums its couplings to the others by the heat flux, and we gave that sum's delta function a Gaussian's standard deviation of 1.7 meV, which is four spacings of the lower half of the modes. The modes have Bose–Einstein statistics, and the structure is frozen at every temperature. Anharmonicity, the long free paths of sound waves, any electrons' heat and a film's interfaces are left out.", "known_error": "It usually reads low, and it failed its check on films. For about 55 bulk oxide glasses at room temperature, it gave a median 0.8 of the measured value, and 0.65 to 1.1 for eight in ten. About a quarter of those were measured as diffusivities, which we multiplied by our own heat capacities. For 19 oxide and nitride films the median was 0.8 too, but that range was 0.5 to 1.6, and it predicted the changes between one laboratory's films no better than assuming none. In–Zn and In–Ga–Zn oxides read 0.45 to 0.75, and no oxide of Hf or Zr could be checked. Other temperatures are nearly unchecked, and the cold values can be much lower still, as Si₃N₄'s was at 100 K.", "at_300_k_w_per_m_k": 0.72, "along_x_y_and_z_at_300_k_w_per_m_k": [0.649, 0.799, 0.713], "by_temperature_w_per_m_k": {"100 K": 0.349, "150 K": 0.481, "200 K": 0.581, "250 K": 0.658, "300 K": 0.72, "400 K": 0.812, "500 K": 0.876, "600 K": 0.921}}, "dielectric_response": {"method": "Perturbation theory in r²SCAN+rVV10 by our DFT code, on a shifted 2×2×2 mesh, with the ions' part from the harmonic modes at Γ. One soft mode can dominate that part in a cell.", "known_error": "These weren't themselves checked against measurements. In 356 oxide cells both constants were a median 2% above those of a method in VASP, whose static constant erred by about 25% against measured oxides. That one was 1.6 to 1.8 times too high for five of nine films with much La or Zr, and only 0.4 to 0.6 of the four highest measured constants, those of Nb₂O₅, SrTa₂O₆, LaLuO₃ and a bismuth borate.", "electronic_dielectric_constant": 2.55, "static_dielectric_constant": 5.23, "mean_born_charges_e": {"B": 2.3, "O": -1.69, "Si": 3.46, "Ti": 4.06}}, "run_times": ["r²SCAN+rVV10 relaxation, perturbation theory with a field and Allen–Feldman sums in our DFT code (101 atoms): 379 s on 16 vCPUs (AMD EPYC)."]}